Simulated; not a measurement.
{"material": "amorphous SiO₂/largely crystalline HfO₂ with an oxide layer of 75% Lu and 25% Sn", "family": "dipole layers between amorphous silica and largely crystalline hafnia", "design": {"dopant": "Sn", "codopant": "Lu", "share": 75}, "added_cations_1e14_per_cm2": {"Lu": 5.44, "Sn": 1.81}, "method": "Learned potentials made this structure. NEP89 quenched the two films, and PET-MAD relaxed them, and then, with every mass set to 25 u, melted the middle of the stack at 5000 K, held it at 3200 K for 4.5 ps, cooled it to 1400 K in 9 ps and then to 100 K, and relaxed it. r²SCAN at 500 eV (PAW, Γ point, dipole correction) then relaxed it for up to 12 steps, towards 0.12 eV/Å. Atoms tagged 0 stayed where the potentials put them, and those tagged 2 moved as one body. The undoped stacks' and crystalline oxides' values were calculated beforehand in the DFT code, with the same PAW files. A threshold shift is the vacuum step of a blank, which is the same stack with a layer of HfO₂, less this stack's.", "check_against_measurements": "This method missed its check: for six elements, differences between mean shifts were 0.32 V off, where 0.25 was allowed and predicting no change gives 0.44. That supports a large change's direction, and not its size. The other quantities are unchecked. No measured shift was compared for Lu. No measured shift was compared for Sn.", "limits": "There is no silicon channel, gate metal or fixed charge, and the layer was put at the interface by hand. The potentials have no explicit long-range electrostatics. PET-MAD's energies favour large dipoles more than r²SCAN's do, so it probably exaggerates differences between layers. The slab's free faces can set its gap. The melt's height is fixed by an assumed volume for each oxide, which the added thickness mostly repeats.", "note": "This is one small glass. Its step scatters from glass to glass by 0.6 to 1.2 V, depending on the layer, so only the mean of many is a prediction. A state's shares are as the DFT code divides it among the atoms, and another division would give other shares.", "zero_of_the_shifts": "The blank only adds HfO₂ to HfO₂, which should shift nothing, yet its vacuum step lies 0.26 ± 0.05 V from that of the stack with no layer, for an unknown cause. So the zero of these shifts is unsure by about that much, and those from the blank were mostly more negative than the measured ones.", "threshold_shift_of_all_cells_V": {"mean": -0.332, "standard_error": 0.072, "cells": 120, "mean_from_the_stack_with_no_layer": -0.061}, "r2SCAN": {"vacuum_step_hafnia_less_silica_eV": -1.429, "slab_gap_eV": 3.434, "highest_filled_state_shares": {"O": 0.96, "Si": 0.0, "Hf": 0.04, "Sn": 0.0, "Lu": 0.0}, "lowest_empty_state_shares": {"O": 0.57, "Si": 0.01, "Hf": 0.09, "Sn": 0.29, "Lu": 0.03}, "threshold_shift_V": -0.245, "largest_force_left_eV_per_angstrom": 0.125, "dopants": {"Lu": {"effective_coordination_number": 5.34, "oxygen_bond_angstrom": 2.218, "share_of_its_oxygens_on_Si": 0.68, "share_of_its_oxygens_on_Hf": 0.36}, "Sn": {"effective_coordination_number": 3.84, "oxygen_bond_angstrom": 1.957, "share_of_its_oxygens_on_Si": 0.0, "share_of_its_oxygens_on_Hf": 0.75}}, "Si_O_Si_bridges": 41, "oxygens_on_one_Si": 14, "O_O_bonds": 0}, "structure_from_the_learned_potentials": {"cell_angstrom": [10.5, 10.5, 29.0], "elements": "O O O Si O O O Si Si Si O O O O Si O O O O O O O O O O Si Si O O O Si Si O Si O O Si O O O Si Si Si O Si O O Si O O O O O O O O Si O Si O O Si Si O Si O Si Si O Si O O O Hf O O Hf O O Hf O O O Hf O O Hf Hf Hf O O Hf Hf O O O Hf Hf O O O O O O O Hf O Hf Hf Hf O O O O O O O Hf O O Hf O O Hf O Hf O O O Hf Hf O Hf O O O O O O O O Hf Hf O Sn O O Lu O Lu O Lu Sn Lu Lu Lu O O O O O O O O O", "tags": "100111011010110110000010100110101110001000001010011100100010110000110111221221111112122221112211212222122111121212221111221121111111212112222121111111111111111111111", "positions_angstrom": [[2.969, 7.66, 14.117], [8.244, 7.063, 5.08], [1.873, 1.411, 6.899], [0.956, 3.761, 14.84], [0.003, 2.315, 10.791], [2.456, 6.162, 10.006], [1.326, 9.439, 7.168], [8.292, 6.375, 11.002], [9.591, 2.553, 9.492], [7.905, 9.722, 8.375], [9.566, 5.58, 11.649], [9.821, 8.393, 6.358], [8.434, 7.978, 11.12], [8.344, 2.718, 12.604], [4.308, 3.884, 6.288], [6.72, 3.821, 18.716], [4.711, 3.755, 10.43], [9.495, 9.501, 8.705], [7.973, 9.884, 5.165], [5.726, 4.216, 5.565], [7.394, 2.097, 5.432], [3.8, 10.243, 7.393], [8.19, 0.217, 11.738], [7.485, 3.846, 7.482], [7.741, 5.923, 9.519], [7.238, 3.66, 5.869], [0.405, 1.994, 6.648], [0.341, 3.38, 13.34], [7.173, 5.862, 12.141], [1.698, 5.361, 7.635], [2.903, 6.529, 11.549], [2.68, 9.256, 8.016], [2.201, 3.648, 9.672], [2.114, 9.548, 11.167], [8.085, 2.075, 9.935], [7.784, 0.582, 7.495], [1.443, 4.853, 6.105], [3.001, 4.612, 5.594], [0.953, 2.579, 16.002], [8.394, 4.509, 5.09], [8.338, 4.94, 8.34], [3.43, 1.327, 7.289], [1.965, 6.646, 8.574], [0.536, 7.417, 8.631], [7.458, 9.3, 11.262], [4.382, 4.26, 7.892], [9.475, 4.178, 9.266], [0.031, 8.687, 7.761], [7.431, 8.528, 7.337], [2.416, 9.647, 9.573], [2.368, 8.031, 11.658], [6.06, 1.863, 11.666], [0.649, 3.451, 6.012], [0.347, 5.81, 5.301], [7.026, 9.662, 9.715], [4.195, 2.248, 6.201], [9.213, 5.822, 5.616], [9.158, 5.789, 7.243], [4.952, 3.012, 11.817], [9.852, 1.128, 5.768], [4.553, 6.594, 11.764], [7.669, 1.763, 11.489], [8.248, 0.815, 5.941], [3.086, 7.684, 7.956], [8.273, 8.459, 5.922], [10.147, 2.132, 8.044], [3.22, 0.921, 13.178], [3.688, 3.462, 9.176], [3.798, 1.894, 8.761], [5.65, 5.863, 12.701], [3.371, 10.282, 12.014], [5.367, 7.641, 18.206], [9.111, 1.049, 21.644], [5.188, 9.885, 22.345], [10.021, 4.533, 17.814], [3.914, 2.743, 23.543], [5.387, 6.206, 22.032], [4.908, 9.625, 19.912], [9.418, 7.992, 21.23], [2.398, 4.566, 20.021], [2.403, 4.395, 14.884], [9.519, 5.814, 20.151], [2.265, 5.342, 12.363], [2.807, 7.768, 23.289], [2.353, 9.314, 19.593], [1.019, 4.419, 21.849], [5.281, 2.673, 22.002], [7.741, 1.006, 23.18], [0.349, 6.415, 21.832], [10.06, 7.698, 18.13], [7.049, 0.737, 17.58], [8.623, 0.504, 18.664], [2.567, 4.422, 23.152], [3.368, 9.723, 23.738], [8.828, 3.694, 21.325], [7.055, 6.952, 20.95], [10.448, 2.617, 22.109], [3.489, 0.606, 19.445], [5.986, 8.154, 22.834], [6.836, 5.993, 23.53], [3.773, 4.326, 21.507], [6.301, 4.391, 21.625], [10.298, 4.883, 15.17], [8.701, 9.527, 23.143], [1.112, 8.363, 22.38], [9.499, 6.152, 16.592], [2.422, 4.009, 18.116], [5.935, 9.602, 17.88], [8.566, 4.215, 19.29], [7.962, 7.627, 22.704], [4.318, 2.497, 19.64], [9.11, 2.676, 23.662], [7.408, 8.65, 16.445], [1.436, 2.752, 23.714], [1.537, 6.177, 23.593], [1.091, 0.76, 22.174], [4.196, 5.584, 19.412], [8.45, 7.443, 19.426], [5.528, 6.416, 14.205], [2.425, 7.498, 17.777], [10.198, 9.856, 21.581], [3.84, 7.796, 21.631], [5.014, 5.361, 16.669], [4.835, 3.876, 18.175], [6.124, 0.063, 23.92], [6.32, 6.822, 16.32], [7.886, 5.821, 15.343], [5.369, 4.218, 12.901], [9.33, 2.355, 18.881], [3.691, 7.637, 19.439], [0.768, 2.826, 18.081], [4.187, 0.35, 14.357], [7.873, 4.319, 23.028], [9.825, 10.362, 17.201], [6.404, 0.944, 21.616], [1.861, 6.456, 20.349], [9.198, 0.202, 14.273], [6.634, 2.758, 23.51], [9.266, 6.052, 23.04], [3.79, 0.946, 21.666], [3.992, 6.034, 23.551], [0.944, 9.228, 18.125], [2.666, 1.142, 23.313], [1.127, 2.856, 20.106], [9.094, 9.38, 15.607], [7.612, 9.308, 19.262], [10.269, 10.055, 19.65], [8.874, 4.629, 13.515], [4.241, 0.167, 17.63], [2.838, 1.122, 16.116], [4.959, 8.481, 15.841], [4.684, 8.833, 13.582], [2.965, 8.024, 15.971], [4.368, 4.282, 14.991], [10.358, 1.135, 12.809], [0.908, 4.286, 11.161], [0.747, 10.153, 11.633], [1.86, 9.64, 16.303], [4.364, 2.788, 16.463], [3.677, 2.373, 12.569], [1.812, 1.13, 13.89], [7.824, 6.21, 17.917], [10.095, 7.713, 15.456], [6.293, 8.941, 12.27], [1.846, 1.041, 18.157]]}, "structure_after_r2SCAN": {"cell_angstrom": [10.5, 10.5, 29.0], "elements": "O O O Si O O O Si Si Si O O O O Si O O O O O O O O O O Si Si O O O Si Si O Si O O Si O O O Si Si Si O Si O O Si O O O O O O O O Si O Si O O Si Si O Si O Si Si O Si O O O Hf O O Hf O O Hf O O O Hf O O Hf Hf Hf O O Hf Hf O O O Hf Hf O O O O O O O Hf O Hf Hf Hf O O O O O O O Hf O O Hf O O Hf O Hf O O O Hf Hf O Hf O O O O O O O O Hf Hf O Sn O O Lu O Lu O Lu Sn Lu Lu Lu O O O O O O O O O", "tags": "100111011010110110000010100110101110001000001010011100100010110000110111221221111112122221112211212222122111121212221111221121111111212112222121111111111111111111111", "positions_angstrom": [[2.783, 7.694, 13.914], [8.244, 7.063, 5.08], [1.873, 1.411, 6.899], [0.803, 3.84, 14.808], [0.095, 2.35, 10.763], [2.331, 6.254, 10.075], [1.326, 9.439, 7.168], [8.401, 6.427, 10.95], [9.641, 2.586, 9.493], [7.905, 9.722, 8.375], [9.664, 5.623, 11.587], [9.821, 8.393, 6.358], [8.509, 8.026, 11.071], [8.41, 2.665, 12.568], [4.308, 3.884, 6.288], [6.324, 3.77, 18.433], [4.822, 3.69, 10.417], [9.495, 9.501, 8.705], [7.973, 9.884, 5.165], [5.726, 4.216, 5.565], [7.394, 2.097, 5.432], [3.8, 10.243, 7.393], [8.252, 0.188, 11.666], [7.485, 3.846, 7.482], [7.767, 5.95, 9.508], [7.238, 3.66, 5.869], [0.405, 1.994, 6.648], [0.399, 3.471, 13.246], [7.311, 5.95, 12.121], [1.698, 5.361, 7.635], [3.139, 6.556, 11.472], [2.68, 9.256, 8.016], [2.308, 3.72, 9.745], [2.283, 9.603, 11.143], [8.14, 2.086, 9.927], [7.784, 0.582, 7.495], [1.443, 4.853, 6.105], [3.001, 4.612, 5.594], [0.802, 2.555, 15.825], [8.394, 4.509, 5.09], [8.338, 4.94, 8.34], [3.43, 1.327, 7.289], [1.965, 6.646, 8.574], [0.536, 7.417, 8.631], [7.473, 9.294, 11.231], [4.382, 4.26, 7.892], [9.487, 4.194, 9.249], [0.031, 8.687, 7.761], [7.431, 8.528, 7.337], [2.396, 9.678, 9.543], [2.977, 8.172, 11.589], [6.12, 1.822, 11.681], [0.649, 3.451, 6.012], [0.347, 5.81, 5.301], [7.003, 9.656, 9.699], [4.195, 2.248, 6.201], [9.213, 5.822, 5.616], [9.158, 5.789, 7.243], [5.104, 3.045, 11.838], [9.852, 1.128, 5.768], [4.784, 6.45, 11.416], [7.722, 1.724, 11.46], [8.248, 0.815, 5.941], [3.086, 7.684, 7.956], [8.273, 8.459, 5.922], [10.147, 2.132, 8.044], [3.312, 1.009, 13.13], [3.754, 3.45, 9.192], [3.798, 1.894, 8.761], [5.762, 5.912, 12.57], [3.443, 10.59, 11.805], [5.194, 7.558, 18.061], [8.638, 0.964, 21.415], [4.714, 9.8, 22.116], [9.745, 4.48, 17.699], [3.44, 2.658, 23.313], [4.913, 6.121, 21.803], [4.526, 9.518, 19.731], [8.927, 7.921, 20.992], [1.966, 4.566, 19.803], [2.087, 4.748, 15.014], [9.007, 5.737, 19.956], [2.618, 5.343, 12.364], [2.333, 7.683, 23.06], [2.016, 9.235, 19.362], [0.546, 4.334, 21.62], [4.807, 2.588, 21.773], [7.267, 0.921, 22.951], [-0.124, 6.33, 21.603], [9.664, 7.612, 17.999], [6.792, 0.596, 17.175], [8.302, 0.408, 18.364], [2.093, 4.337, 22.922], [2.894, 9.638, 23.508], [8.36, 3.587, 21.085], [6.563, 6.89, 20.719], [9.975, 2.532, 21.88], [3.147, 0.539, 19.246], [5.513, 8.069, 22.605], [6.362, 5.908, 23.3], [3.3, 4.241, 21.277], [5.828, 4.306, 21.396], [10.005, 4.771, 15.114], [8.227, 9.442, 22.913], [0.639, 8.278, 22.15], [9.231, 6.09, 16.487], [2.105, 3.927, 17.939], [5.616, 9.535, 17.556], [8.166, 4.121, 19.049], [7.488, 7.542, 22.474], [4.024, 2.413, 19.43], [8.636, 2.591, 23.432], [7.191, 8.536, 16.097], [0.962, 2.667, 23.485], [1.064, 6.092, 23.364], [0.617, 0.675, 21.944], [3.814, 5.56, 19.246], [7.934, 7.36, 19.224], [5.407, 6.588, 13.977], [2.122, 7.378, 17.593], [9.725, 9.771, 21.351], [3.367, 7.711, 21.401], [4.732, 5.29, 16.384], [4.42, 3.825, 17.924], [5.651, -0.022, 23.691], [6.085, 6.726, 16.133], [7.672, 5.757, 15.148], [5.596, 4.272, 12.848], [8.961, 2.269, 18.604], [3.41, 7.617, 19.221], [0.434, 2.722, 17.908], [4.14, 0.272, 14.297], [7.4, 4.234, 22.798], [9.56, 10.261, 16.962], [5.93, 0.859, 21.386], [1.364, 6.404, 20.14], [9.253, 0.115, 14.11], [6.161, 2.673, 23.281], [8.792, 5.967, 22.81], [3.317, 0.861, 21.437], [3.518, 5.949, 23.322], [0.601, 9.099, 17.932], [2.193, 1.057, 23.084], [0.764, 2.781, 19.896], [8.924, 9.246, 15.348], [7.242, 9.277, 18.994], [9.917, 9.989, 19.427], [8.753, 4.612, 13.407], [3.969, 0.158, 17.454], [2.574, 1.03, 15.96], [4.662, 8.421, 15.776], [4.612, 8.788, 13.503], [2.641, 7.878, 15.777], [4.003, 4.272, 14.683], [10.432, 1.102, 12.715], [1.016, 4.35, 11.254], [0.872, 9.982, 11.714], [1.602, 9.534, 16.142], [3.979, 2.781, 16.179], [3.87, 2.529, 12.779], [1.864, 1.232, 13.755], [7.494, 6.081, 17.69], [9.984, 7.599, 15.341], [6.314, 8.94, 12.249], [1.539, 0.972, 17.966]]}, "run_times": ["melt and quench of 2 cells with the learned potential PET-MAD, 64 runs (165 atoms): 3,863 to 7,156 s each on 4 vCPUs (AMD EPYC).", "r²SCAN relaxation, 128 runs (165 atoms): 141 to 1,082 s each on 16 vCPUs (AMD EPYC, Intel Xeon).", "HSE06 single point, 4 runs (165 atoms): 471 to 678 s each on 16 vCPUs (AMD EPYC)."]}